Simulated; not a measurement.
{"series": "The ions of BH₃₋ₙFₙ, in the gas", "what_changes": "the number of H ligands that F replaces, n", "about": "These values are gathered from the members' own records, and the series may have further members that aren't given here. A pair of members is compared in the methods that have both. The methods disagree on it if two put it in opposite orders, each by more than any stated margin, and it's otherwise too close to tell if one is within that margin. Signs are counted likewise. A percentage is null where the mean size is within the margin. Agreement between methods doesn't show that they're right.", "quantities": [{"quantity": "the vertical ionisation energy, in eV", "methods_and_checks": ["Single points in PySCF, in a triple-zeta basis with diffuse functions (quadruple zeta for CCSD(T)), on ωB97X-D3(BJ) structures, with a shared spin–orbit shift and, unless the value is vertical, zero-point energy. A member may never have been made. The check that follows covers only the members that are marked as within it. On 58 measured vertical ionisation energies of main-group molecules (all closed-shell, and mostly halides, hydrides and organics), ωB97M-V is off by a mean of 0.14 eV (1.3%), which passes the limit of 3% that was set beforehand, as do its trends."], "members": [{"member": "BH3", "note": "It's within the check.", "ωB97M-V": 13.18, "PBE0-D3(BJ)": 13.02, "r²SCAN-D4": 12.94, "B2GP-PLYP-D3(BJ)": 13.15, "CCSD(T)": 13.29}, {"member": "BH2F", "note": "It's within the check.", "ωB97M-V": 12.56, "PBE0-D3(BJ)": 12.43, "r²SCAN-D4": 12.24, "B2GP-PLYP-D3(BJ)": 12.62, "CCSD(T)": 12.8}, {"member": "BHF2", "note": "It's within the check.", "ωB97M-V": 14.21, "PBE0-D3(BJ)": 14.02, "r²SCAN-D4": 13.74, "B2GP-PLYP-D3(BJ)": 14.29, "CCSD(T)": 14.49}, {"member": "BF3", "note": "It's within the check. ωB97M-V is 0.55 eV from CCSD(T) for this value, so the main value is unsure.", "ωB97M-V": 15.53, "PBE0-D3(BJ)": 15.25, "r²SCAN-D4": 14.77, "B2GP-PLYP-D3(BJ)": 15.74, "CCSD(T)": 16.08}], "agreement": {"margin": 0.05, "all methods": {"on_each_member's_sign": {"agree": 4, "disagree": 0}, "on_each_pair's_order": {"agree": 6, "disagree": 0}}, "PBE0-D3(BJ) against ωB97M-V": {"on_each_member's_sign": {"agree": 4, "disagree": 0}, "on_each_pair's_order": {"agree": 6, "disagree": 0}, "mean_difference": -0.19, "mean_absolute_difference_as_percent_of_the_mean_size": 1.4, "mean_absolute_difference_in_changes_between_members_as_percent_of_their_mean_size": 4.8}, "r²SCAN-D4 against ωB97M-V": {"on_each_member's_sign": {"agree": 4, "disagree": 0}, "on_each_pair's_order": {"agree": 6, "disagree": 0}, "mean_difference": -0.448, "mean_absolute_difference_as_percent_of_the_mean_size": 3.2, "mean_absolute_difference_in_changes_between_members_as_percent_of_their_mean_size": 17.2}, "B2GP-PLYP-D3(BJ) against ωB97M-V": {"on_each_member's_sign": {"agree": 4, "disagree": 0}, "on_each_pair's_order": {"agree": 6, "disagree": 0}, "mean_difference": 0.08, "mean_absolute_difference_as_percent_of_the_mean_size": 0.7, "mean_absolute_difference_in_changes_between_members_as_percent_of_their_mean_size": 7.4}, "CCSD(T) against ωB97M-V": {"on_each_member's_sign": {"agree": 4, "disagree": 0}, "on_each_pair's_order": {"agree": 6, "disagree": 0}, "mean_difference": 0.295, "mean_absolute_difference_as_percent_of_the_mean_size": 2.1, "mean_absolute_difference_in_changes_between_members_as_percent_of_their_mean_size": 13.7}}}, {"quantity": "the adiabatic ionisation energy, in eV", "methods_and_checks": ["Single points in PySCF, in a triple-zeta basis with diffuse functions (quadruple zeta for CCSD(T)), on ωB97X-D3(BJ) structures, with a shared spin–orbit shift and, unless the value is vertical, zero-point energy. A member may never have been made. Each ion has the lowest form that any start reached. Other isomers weren't searched for, and may lie lower. The check that follows covers only the members that are marked as within it. On 34 measured adiabatic ionisation energies of main-group molecules (mostly small hydrides, halides and alkyls, and none of Ga, In, Sn or Zn), ωB97M-V is off by a mean of 0.16 eV (1.6%), which passes the limit of 3% that was set beforehand, as do its trends."], "members": [{"member": "BH3", "note": "It's within the check.", "ωB97M-V": 11.87, "PBE0-D3(BJ)": 11.75, "r²SCAN-D4": 11.71, "B2GP-PLYP-D3(BJ)": 11.86, "CCSD(T)": 11.98}, {"member": "BH2F", "note": "It's within the check.", "ωB97M-V": 11.83, "PBE0-D3(BJ)": 11.68, "r²SCAN-D4": 11.57, "B2GP-PLYP-D3(BJ)": 11.84, "CCSD(T)": 11.98}, {"member": "BHF2", "note": "BHF2⁺ has 1 stretched or broken B–H bond (1.62 Å). Without the long bond, its pieces are BF2 (Hirshfeld charge +0.72) and H (Hirshfeld charge +0.28). DFT tends to favour such a sharing of the charge falsely.", "ωB97M-V": 12.93, "PBE0-D3(BJ)": 12.75, "r²SCAN-D4": 12.63, "B2GP-PLYP-D3(BJ)": 12.89, "CCSD(T)": 13.02}, {"member": "BF3", "note": "It's within the check. ωB97M-V's adiabatic ionisation energy is 0.49 eV (3%) below the measured value that our check had for this molecule. CCSD(T) is within 0.09 eV of it. ωB97M-V is 0.41 eV from CCSD(T) for this value, so the main value is unsure.", "ωB97M-V": 15.22, "PBE0-D3(BJ)": 15.07, "r²SCAN-D4": 14.8, "B2GP-PLYP-D3(BJ)": 15.46, "CCSD(T)": 15.62}], "agreement": {"margin": 0.05, "all methods": {"on_each_member's_sign": {"agree": 4, "disagree": 0}, "on_each_pair's_order": {"agree": 5, "disagree": 0, "too_close_to_tell": 1}}, "PBE0-D3(BJ) against ωB97M-V": {"on_each_member's_sign": {"agree": 4, "disagree": 0}, "on_each_pair's_order": {"agree": 5, "disagree": 0, "too_close_to_tell": 1}, "mean_difference": -0.15, "mean_absolute_difference_as_percent_of_the_mean_size": 1.2, "mean_absolute_difference_in_changes_between_members_as_percent_of_their_mean_size": 1.6}, "r²SCAN-D4 against ωB97M-V": {"on_each_member's_sign": {"agree": 4, "disagree": 0}, "on_each_pair's_order": {"agree": 5, "disagree": 0, "too_close_to_tell": 1}, "mean_difference": -0.285, "mean_absolute_difference_as_percent_of_the_mean_size": 2.2, "mean_absolute_difference_in_changes_between_members_as_percent_of_their_mean_size": 7.3}, "B2GP-PLYP-D3(BJ) against ωB97M-V": {"on_each_member's_sign": {"agree": 4, "disagree": 0}, "on_each_pair's_order": {"agree": 5, "disagree": 0, "too_close_to_tell": 1}, "mean_difference": 0.05, "mean_absolute_difference_as_percent_of_the_mean_size": 0.6, "mean_absolute_difference_in_changes_between_members_as_percent_of_their_mean_size": 7.7}, "CCSD(T) against ωB97M-V": {"on_each_member's_sign": {"agree": 4, "disagree": 0}, "on_each_pair's_order": {"agree": 5, "disagree": 0, "too_close_to_tell": 1}, "mean_difference": 0.188, "mean_absolute_difference_as_percent_of_the_mean_size": 1.4, "mean_absolute_difference_in_changes_between_members_as_percent_of_their_mean_size": 8.6}}}, {"quantity": "the peak of the total cross section for ionisation by electrons, in Å²", "methods_and_checks": ["The binary-encounter-Bethe (BEB) model, on PySCF's Hartree–Fock orbitals with its threshold moved to DFT's ionisation energy, or on G₀W₀'s levels from ωB97X-D3(BJ). Both have core potentials beyond Ne. On 13 measured peak cross sections of main-group molecules (etchants, CO2 and halides of Si, Ga, Ge and Sn), BEB on Hartree–Fock's levels is off by a mean of 1.54 Å² (20.6%), and it misses the limits that were set beforehand (20% in values, 50% in their differences, and 85% of those with the right sign). On those 13, BEB on G₀W₀'s levels is off by 22.7%, and misses the limits too. On 7 more (alcohols, oxides of nitrogen and C2H2), which are too few to judge, the two are off by 12.5% and 20.6%, or 16.1% and 19.5% with a rough value for SiMe4."], "members": [{"member": "BH3", "BEB on Hartree–Fock's levels": 3.24, "BEB on G₀W₀'s levels": 3.23}, {"member": "BH2F", "BEB on Hartree–Fock's levels": 3.35, "BEB on G₀W₀'s levels": 3.55}, {"member": "BHF2", "BEB on Hartree–Fock's levels": 3.69, "BEB on G₀W₀'s levels": 4.13}, {"member": "BF3", "BEB on Hartree–Fock's levels": 4.17, "BEB on G₀W₀'s levels": 4.78}], "agreement": {"BEB on G₀W₀'s levels against BEB on Hartree–Fock's levels": {"on_each_member's_sign": {"agree": 4, "disagree": 0}, "on_each_pair's_order": {"agree": 6, "disagree": 0}, "mean_difference": 0.31, "mean_absolute_difference_as_percent_of_the_mean_size": 8.7, "mean_absolute_difference_in_changes_between_members_as_percent_of_their_mean_size": 67.1}}}, {"quantity": "the mean static electronic polarisability, in Å³", "methods_and_checks": ["ωB97M-V without its VV10 term, in PySCF, with all electrons in x2c-TZVPPall and diffuse functions. The polarisability is the electronic part alone, from the dipole in small static fields. The check that follows covers only the members that are marked as within it. On 16 measured polarisabilities (of hydrides, halides, three metallocenes and OsO4), ωB97M-V is off by a mean of 0.31 Å³ (3.6%), which passes the limit of 6% that was set beforehand, as do its trends."], "members": [{"member": "BH3", "ωB97M-V": 2.6}, {"member": "BH2F", "ωB97M-V": 2.53}, {"member": "BHF2", "ωB97M-V": 2.48}, {"member": "BF3", "note": "It's within the check.", "ωB97M-V": 2.41}]}]}